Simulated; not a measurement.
{"reaction": "COF2 → COF + F", "what": "Loss of F from carbonyl fluoride as a radical, in the gas", "about": "Each species is calculated as one uncharged molecule in vacuum, in its lowest form found, whatever its form in a real solid, liquid or vapour. Molecules are chosen to fill series, and some have never been made.", "method": {"program": "The DFT code, in Gaussian basis sets, with all electrons and scalar relativity (X2C).", "structures": "Shapes, conformers and spins were searched with the learned potential OrbMol-v2. The lowest few of each spin were then relaxed in PBE0-D3(BJ), which also gave the harmonic vibrations. That used x2c-TZVPPall on C and H, and the energies' basis on other atoms.", "energies": "Single points on those structures, each with a search for lower electronic states, in x2c-TZVPPall (quadruple zeta from K on) with added diffuse functions, and with no counterpoise correction. Open shells are unrestricted, and so is a singlet where that lowers it. Each species has the spin that is lowest in ωB97M-V, which is the main method. ωB97M(2) is a double hybrid.", "CCSD(T)": "On restricted Hartree–Fock orbitals, in x2c-TZVPPall, plus MP2's change on going to x2c-QZVPPall with added diffuse functions. Hf to Hg instead have cc-pwCVTZ-PP and cc-pwCVQZ-PP, with core potentials. The valence is correlated, with any shells just under it, and the rest is frozen. It isn't extrapolated to a complete basis.", "thermal_terms": "An ideal gas at 1 bar, of rigid rotors with PBE0-D3(BJ)'s unscaled harmonic vibrations. The entropy of modes under about 100 cm⁻¹ is damped by Grimme's formula. Only one conformer counts, so entropies and free energies of floppy molecules are rough. All the methods share these terms, and the spin–orbit shift.", "charges_and_bond_orders": "Intrinsic charges and spin populations come from the DFT code's own form of intrinsic atomic orbitals, and bond orders are Wiberg–Mayer indices in similar orbitals.", "spin_orbit_coupling": "Only degenerate radicals' first-order lowering is counted, from their PBE0 orbitals, or for a free atom from the DFT code's built-in PBE atom."}, "check_against_measurements": "On 36 measured main-group bond enthalpies (nearly all to H, halogens or alkyls, and none of them to Ga or In), ωB97M-V is off by a mean of 10 kJ/mol (3.1%), and passes the marks that were set beforehand. Its changes between like molecules are 18% off, and 40 of the 40 clear ones have the right sign. The other methods' mean errors are PBE0-D3(BJ) 4.7% on 39, r²SCAN-D4 5.4% on 39, ωB97M(2) 3.3%, CCSD(T) 3.3% on 38. Cases that the two ωB97M functionals were probably fitted to don't count for those.", "check_of_the_search": "Of 139 random reactions that were searched again, with 2.5 times the effort and other random starts, 0 of 263 species and 2 of 32 saddles came out over 4 kJ/mol lower. The largest fall in a barrier was 41 kJ/mol (13%). The reaction enthalpies moved by a mean of 0.1 kJ/mol (0.04%). That leaves out 1 whose repeat hadn't ended.", "products_less_reactants": {"enthalpy_at_298_K_kJ_per_mol": {"ωB97M-V": 511.7, "PBE0-D3(BJ)": 503.3, "r²SCAN-D4": 501.5, "ωB97M(2)": 504.8, "CCSD(T)": 502.9}, "agreement": "The 5 values agree on its sign. They span 10 kJ/mol, or 2% of ωB97M-V's.", "its_parts_kJ_per_mol": {"ωB97M-V electronic energy": 523.0, "spin–orbit shift": -1.7, "PBE0-D3(BJ) zero-point energy": -15.4, "heating to 298 K": 5.8}, "PBE0-D3(BJ)_entropy_at_298_K_J_per_mol_K": 149, "ωB97M-V_Gibbs_energy_at_1_bar_kJ_per_mol": {"298 K": 467, "500 K": 437, "700 K": 406}, "D3(BJ)_dispersion's_part_of_PBE0's_value_kJ_per_mol": 1.2}, "the_broken_bond_in_PBE0-D3(BJ)": {"ligand": "F", "distances_Å": {"C–F": 1.309}, "bond_order": 0.93, "relaxed_force_constant_N_per_m": 638, "ligand's_intrinsic_charge_e": -0.26, "ligand's_Bader_charge_e": -0.64, "electronic_energy_to_part_the_unrelaxed_fragments_kJ_per_mol": 515, "their_relaxation_afterwards_kJ_per_mol": {"the rest": -1, "the ligand": 0}}, "ceilings_on_the_rate": {"method": "A rough ceiling, as no path was searched: the equilibrium constant, times the rate at which the two products would rejoin if every collision of hard spheres 5 Å across did so, and at most kT/h. A barrier to rejoining, a change of spin or the need to line up makes the real rate lower, perhaps by powers of ten. It's the forward rate alone, in the high-pressure limit, so a small molecule at a reactor's pressure can be far slower, and a surface far faster. The rates aren't checked against measurements, and an error of 10 kJ/mol changes one 8-fold at 300 °C. The methods share their entropies, whose error can be tenfold too, and isn't in the spread.", "200 °C": {"log10_of_the_rate_per_s": {"ωB97M-V": -38.7, "PBE0-D3(BJ)": -37.7, "r²SCAN-D4": -37.5, "ωB97M(2)": -37.9, "CCSD(T)": -37.7}, "spread_across_methods_in_powers_of_ten": 1.1, "in_ωB97M-V": {"set_by": "the products' parting", "ΔH_kJ_per_mol": 514, "log10_of_the_prefactor_of_exp(−ΔH/RT)_per_s": 18.0}}, "300 °C": {"log10_of_the_rate_per_s": {"ωB97M-V": -28.8, "PBE0-D3(BJ)": -28.0, "r²SCAN-D4": -27.9, "ωB97M(2)": -28.2, "CCSD(T)": -28.0}, "spread_across_methods_in_powers_of_ten": 0.9, "in_ωB97M-V": {"set_by": "the products' parting", "ΔH_kJ_per_mol": 514, "log10_of_the_prefactor_of_exp(−ΔH/RT)_per_s": 18.1}}, "400 °C": {"log10_of_the_rate_per_s": {"ωB97M-V": -21.9, "PBE0-D3(BJ)": -21.2, "r²SCAN-D4": -21.1, "ωB97M(2)": -21.3, "CCSD(T)": -21.2}, "spread_across_methods_in_powers_of_ten": 0.8, "in_ωB97M-V": {"set_by": "the products' parting", "ΔH_kJ_per_mol": 514, "log10_of_the_prefactor_of_exp(−ΔH/RT)_per_s": 18.1}}}, "species": [{"species": "COF2", "name": "carbonyl fluoride", "formula": "CF2O", "spin": "singlet", "starts_relaxed": {"by the learned potential": 16, "by DFT, until clearly higher": 3}, "in_PBE0-D3(BJ)": {"bonds_to_the_centre": [{"ligand": "O", "count": 1, "distances_Å": {"C–O": 1.169}, "bond_order": 1.9, "relaxed_force_constant_N_per_m": 1536, "ligand's_intrinsic_charge_e": -0.42}, {"ligand": "F", "count": 2, "distances_Å": {"C–F": 1.309}, "bond_order": 0.93, "relaxed_force_constant_N_per_m": 638, "ligand's_intrinsic_charge_e": -0.26}], "angles_degrees": {"F–C–F": [108], "F–C–O": [126]}, "centre's_charge_e": {"intrinsic": 0.94, "Bader": 2.45}, "dipole_moment_D": 1.1, "highest_filled_level_eV": -10.4, "orbital_gap_eV": 9.94, "zero_point_energy_kJ_per_mol": 37.5, "entropy_at_298_K_J_per_mol_K": 259, "strongest_harmonic_infrared_bands_[cm⁻¹,km/mol]": [[625, 7], [792, 35], [993, 58], [1270, 424], [1996, 484]], "atoms_Å": "C 0.000 0.000 0.000; O -1.055 -0.502 0.031; F 0.887 -0.011 0.963; F 0.505 0.673 -1.003"}}, {"species": "COF", "name": "fluorooxocarbon", "formula": "CFO", "spin": "doublet", "⟨S²⟩_in_ωB97M-V": 0.753, "starts_relaxed": {"by the learned potential": 8, "by DFT, until clearly higher": 3}, "in_PBE0-D3(BJ)": {"bonds_to_the_centre": [{"ligand": "O", "count": 1, "distances_Å": {"C–O": 1.163}, "bond_order": 2.14, "relaxed_force_constant_N_per_m": 1540, "ligand's_intrinsic_charge_e": -0.33}, {"ligand": "F", "count": 1, "distances_Å": {"C–F": 1.319}, "bond_order": 1.02, "relaxed_force_constant_N_per_m": 533, "ligand's_intrinsic_charge_e": -0.23}], "angles_degrees": {"F–C–O": [128]}, "centre's_charge_e": {"intrinsic": 0.57, "Bader": 1.74}, "centre's_intrinsic_spin_population": 0.7, "dipole_moment_D": 0.81, "highest_filled_level_eV": -8.17, "orbital_gap_eV": 4.82, "zero_point_energy_kJ_per_mol": 22.0, "entropy_at_298_K_J_per_mol_K": 249, "strongest_harmonic_infrared_bands_[cm⁻¹,km/mol]": [[645, 10], [1083, 193], [1956, 268]], "atoms_Å": "C 0.000 0.000 0.000; O -0.300 0.616 0.940; F 1.214 -0.262 -0.446"}}, {"species": "F", "name": "fluorine atom", "formula": "F", "smiles": "[F]", "spin": "doublet", "⟨S²⟩_in_ωB97M-V": 0.752}], "run_times": ["search over shapes, conformers and spins, with the learned potential OrbMol-v2, 2 runs (3 to 4 atoms): 14 to 19 s each on 4 vCPUs (AMD EPYC).", "PBE0-D3(BJ) relaxations and vibrations, in the DFT code, 3 runs (1 to 4 atoms): 4 to 36 s each on 4 vCPUs (AMD EPYC).", "single points in four functionals, with PBE0's charges and bond orders, in the DFT code, 3 runs (1 to 4 atoms): 3 to 26 s each on 4 vCPUs (AMD EPYC).", "CCSD(T) in a triple-zeta basis, and MP2 in a quadruple-zeta one, in the DFT code, 3 runs (1 to 4 atoms): 4 to 15 s each on 4 vCPUs (AMD EPYC).", "PBE0-D3(BJ) single points of the two unrelaxed fragments, in the DFT code (3 atoms): 8 s on 4 vCPUs (AMD EPYC)."]}